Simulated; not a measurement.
{"series": "Cu(dmap)* → Cu(CH3N(CH3)CH2C(CH3)O)* + H* (dmap is 1-dimethylamino-2-propoxide, C5H12NO), on the clean faces of conductors", "what_changes": "the face", "about": "These values are gathered from the members' own records, and the series may have further members that aren't given here. A pair of members is compared in the methods that have both. The methods disagree on it if two put it in opposite orders, each by more than any stated margin, and it's otherwise too close to tell if one is within that margin. Signs are counted likewise. A percentage is null where the mean size is within the margin. Agreement between methods doesn't show that they're right.", "quantities": [{"quantity": "the reaction's energy, in eV", "methods_and_checks": ["Plane-wave PAW DFT. rev-vdW-DF2 made the structures and vibrations, from starts that learned potentials proposed, and r²SCAN+rVV10, optB88-vdW and RPBE are single points on those structures. optB88-vdW is close kin to rev-vdW-DF2, so their agreement shows little, and RPBE has no dispersion, so it binds large fragments too weakly. A star marks what is adsorbed. Each fragment is alone in its cell on a clean face, where a film that grows is crowded and rough. Energies are electronic, with no zero-point energy unless they say so. Against 9 binding energies of H, O and small molecules on Ru, Rh and Ir, derived from measurements, the mean absolute error was 0.33 eV (29% of the mean size) in rev-vdW-DF2, 0.49 (43%) in r²SCAN+rVV10, 0.33 (29%) in optB88-vdW and 0.29 (25%) in RPBE. In rev-vdW-DF2, all of them were too strong. RPBE's error is mostly that of NH₃ and two alkanes, which it binds too weakly or not at all. In rev-vdW-DF2, 7 differences between them of over 0.2 eV (0.61 on average) were 25% off, and 100% had the right sign. So rev-vdW-DF2 missed our pass mark (0.2 eV and 25%, with differences under 50% off and 85% right in sign). Trends between faces are barely tested. No measured case had a halogen, a precursor or a large ligand, or was on Mo or a compound. In all 26 whole reactions that were checked against tabulated enthalpies (of metal halides, carbonyls and RuO₄), all four methods put the way from the gaseous precursor to the film too far uphill, by a mean 1.6 to 1.9 eV a molecule (47% to 57% of the mean size). Their spread doesn't show this error, and how it's shared among the steps is unknown."], "members": [{"member": "Cu(111)", "rev-vdW-DF2": 0.36, "r²SCAN+rVV10": 0.46, "optB88-vdW": 0.39, "RPBE": -0.01}, {"member": "η₂-CuAl(001)", "rev-vdW-DF2": 0.41, "r²SCAN+rVV10": 0.6, "optB88-vdW": 0.33, "RPBE": 0.64}, {"member": "θ-CuAl₂(001)", "rev-vdW-DF2": 0.52, "r²SCAN+rVV10": 0.69, "optB88-vdW": 0.44, "RPBE": 0.61}, {"member": "θ-CuAl₂(101)", "rev-vdW-DF2": 0.79, "r²SCAN+rVV10": 0.84, "optB88-vdW": 0.78, "RPBE": 1.02}], "agreement": {"margin": 0.05, "all methods but RPBE": {"on_each_member's_sign": {"agree": 4, "disagree": 0}, "on_each_pair's_order": {"agree": 4, "disagree": 1, "too_close_to_tell": 1}}, "all methods": {"on_each_member's_sign": {"agree": 3, "disagree": 0, "too_close_to_tell": 1}, "on_each_pair's_order": {"agree": 3, "disagree": 1, "too_close_to_tell": 2}}, "r²SCAN+rVV10 against rev-vdW-DF2": {"on_each_member's_sign": {"agree": 4, "disagree": 0}, "on_each_pair's_order": {"agree": 5, "disagree": 0, "too_close_to_tell": 1}, "mean_difference": 0.127, "mean_absolute_difference_as_percent_of_the_mean_size": 24.5, "mean_absolute_difference_in_changes_between_members_as_percent_of_their_mean_size": 35.0}, "optB88-vdW against rev-vdW-DF2": {"on_each_member's_sign": {"agree": 4, "disagree": 0}, "on_each_pair's_order": {"agree": 4, "disagree": 0, "too_close_to_tell": 2}, "mean_difference": -0.035, "mean_absolute_difference_as_percent_of_the_mean_size": 9.6, "mean_absolute_difference_in_changes_between_members_as_percent_of_their_mean_size": 28.6}, "RPBE against rev-vdW-DF2": {"on_each_member's_sign": {"agree": 3, "disagree": 0, "too_close_to_tell": 1}, "on_each_pair's_order": {"agree": 4, "disagree": 0, "too_close_to_tell": 2}, "mean_difference": 0.045, "mean_absolute_difference_as_percent_of_the_mean_size": 44.2, "mean_absolute_difference_in_changes_between_members_as_percent_of_their_mean_size": 138.6}}}, {"quantity": "the barrier, as the rise from the reactants to the highest of them, the top and the products, in eV", "methods_and_checks": ["Plane-wave PAW DFT. rev-vdW-DF2 made the structures and vibrations, from starts that learned potentials proposed, and r²SCAN+rVV10, optB88-vdW and RPBE are single points on those structures. optB88-vdW is close kin to rev-vdW-DF2, so their agreement shows little, and RPBE has no dispersion, so it binds large fragments too weakly. A star marks what is adsorbed. Each fragment is alone in its cell on a clean face, where a film that grows is crowded and rough. Energies are electronic, with no zero-point energy unless they say so. Against 15 barriers of small molecules on Ru, Rh, Ir and NiAl, derived from measurements (three are those of functionals that match molecular beams, one of them RPBE), the mean absolute error was 0.41 eV (46% of the mean size) in rev-vdW-DF2, 0.50 (55%) in r²SCAN+rVV10, 0.35 (39%) in optB88-vdW and 0.16 (18%) in RPBE. On average rev-vdW-DF2 put the 7 from the gas 0.56 eV (77%) too low, the 5 splittings on the surface 0.29 eV (31%) too low and the 3 recombinations 0.28 eV (22%) too high. In rev-vdW-DF2, 29 differences between them of over 0.2 eV (0.87 on average) were 58% off, and 86% had the right sign. So rev-vdW-DF2 missed our pass mark (0.2 eV and 25%, with differences under 50% off and 85% right in sign). RPBE met it. Trends between faces are barely tested. No measured case had a halogen, a precursor or a large ligand, or was on Mo or a silicide. In all 26 whole reactions that were checked against tabulated enthalpies (of metal halides, carbonyls and RuO₄), all four methods put the way from the gaseous precursor to the film too far uphill, by a mean 1.6 to 1.9 eV a molecule (47% to 57% of the mean size). Their spread doesn't show this error, and how it's shared among the steps is unknown."], "members": [{"member": "Cu(111)", "rev-vdW-DF2": 1.26, "r²SCAN+rVV10": 1.38, "optB88-vdW": 1.29, "RPBE": 1.12}, {"member": "η₂-CuAl(001)", "rev-vdW-DF2": 1.41, "r²SCAN+rVV10": 1.44, "optB88-vdW": 1.45, "RPBE": 1.55}, {"member": "θ-CuAl₂(001)", "rev-vdW-DF2": 1.66, "r²SCAN+rVV10": 1.9, "optB88-vdW": 1.66, "RPBE": 1.53}, {"member": "θ-CuAl₂(101)", "rev-vdW-DF2": 1.71, "r²SCAN+rVV10": 1.82, "optB88-vdW": 1.74, "RPBE": 1.73}], "agreement": {"margin": 0.05, "all methods but RPBE": {"on_each_member's_sign": {"agree": 4, "disagree": 0}, "on_each_pair's_order": {"agree": 5, "disagree": 1}}, "all methods": {"on_each_member's_sign": {"agree": 4, "disagree": 0}, "on_each_pair's_order": {"agree": 4, "disagree": 1, "too_close_to_tell": 1}}, "r²SCAN+rVV10 against rev-vdW-DF2": {"on_each_member's_sign": {"agree": 4, "disagree": 0}, "on_each_pair's_order": {"agree": 5, "disagree": 0, "too_close_to_tell": 1}, "mean_difference": 0.125, "mean_absolute_difference_as_percent_of_the_mean_size": 8.3, "mean_absolute_difference_in_changes_between_members_as_percent_of_their_mean_size": 40.0}, "optB88-vdW against rev-vdW-DF2": {"on_each_member's_sign": {"agree": 4, "disagree": 0}, "on_each_pair's_order": {"agree": 5, "disagree": 0, "too_close_to_tell": 1}, "mean_difference": 0.025, "mean_absolute_difference_as_percent_of_the_mean_size": 1.7, "mean_absolute_difference_in_changes_between_members_as_percent_of_their_mean_size": 7.5}, "RPBE against rev-vdW-DF2": {"on_each_member's_sign": {"agree": 4, "disagree": 0}, "on_each_pair's_order": {"agree": 4, "disagree": 0, "too_close_to_tell": 2}, "mean_difference": -0.0275, "mean_absolute_difference_as_percent_of_the_mean_size": 7.1, "mean_absolute_difference_in_changes_between_members_as_percent_of_their_mean_size": 61.9}}}]}